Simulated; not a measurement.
{"series": "Knocking N, kicked with any ligands of its own, off aminated monoclinic HfO₂(001), with 3.8 bridging NH₂ and 3.8 bridging OH per nm², along the normal, after a modification (added HF)", "what_changes": "the coverage, and with it the site", "about": "These values are gathered from the members' own records, and the series may have further members that aren't given here. A pair of members is compared in the methods that have both. The methods disagree on it if two put it in opposite orders, each by more than any stated margin, and it's otherwise too close to tell if one is within that margin. Signs are counted likewise. A percentage is null where the mean size is within the margin. Agreement between methods doesn't show that they're right.", "quantities": [{"quantity": "the least kick that takes it off, in eV", "methods_and_checks": ["Molecular dynamics in r²SCAN in VASP, on few k-points, with each threshold found to within 3%. Where surfaces are compared, each has one site, chosen for its few bonds to the host, and beside a foreign atom if any is. It needn't be the easiest site. A group's atoms all get the same velocity, and the threshold for a recoil of just one of them could be quite different. A sample was searched again in other functionals. Three thresholds in r²SCAN were checked against electron-beam damage. A threshold's largest part is the energy to free an atom, which was checked by 24 elements' cohesive energies, without zero-point or spin–orbit terms. In r²SCAN those are a mean of 0.36 eV (6%) off, and the differences between elements 0.51 eV (25%), of which 94% have the right sign. The three thresholds meet the marks that were set beforehand, and those differences miss theirs, of 20%. Neither check has a surface of this sort, so it's unchecked."], "members": [{"member": "none: NH₂ from atom 116, with 2 bonds to Hf", "r²SCAN": 5.79, "PBEsol": 6.01, "RPBE": 5.11}, {"member": "6 in the cell, or 5.7 per nm²: NH₃ from atom 76, with 0 bonds to the rest", "r²SCAN": 0.593}]}, {"quantity": "the frozen removal energy, in eV", "methods_and_checks": ["In VASP, on few k-points. The energy to take the kicked atoms far away with every atom frozen, theirs and the slab's, as single points on the r²SCAN structure. The slab and the free atoms are each neutral, and each the lowest that a few starting spins led to. The other methods start from r²SCAN's electronic states, and only rVV10 has long-range dispersion. Nothing relaxes, so it's more than a desorption energy. It can't be measured."], "members": [{"member": "none: NH₂ from atom 116, with 2 bonds to Hf", "r²SCAN": 5.01, "r²SCAN+rVV10": 5.16, "PBEsol": 5.32, "RPBE": 4.4, "HSE06": 4.97}, {"member": "6 in the cell, or 5.7 per nm²: NH₃ from atom 76, with 0 bonds to the rest", "r²SCAN": 0.7, "r²SCAN+rVV10": 0.8, "PBEsol": 0.75, "RPBE": 0.42, "HSE06": 0.63}], "agreement": {"margin": 0.1, "all methods": {"on_each_member's_sign": {"agree": 2, "disagree": 0}, "on_each_pair's_order": {"agree": 1, "disagree": 0}}, "r²SCAN+rVV10 against r²SCAN": {"on_each_member's_sign": {"agree": 2, "disagree": 0}, "on_each_pair's_order": {"agree": 1, "disagree": 0}, "mean_difference": 0.125, "mean_absolute_difference_as_percent_of_the_mean_size": 4.4, "mean_absolute_difference_in_changes_between_members_as_percent_of_their_mean_size": 1.2}, "PBEsol against r²SCAN": {"on_each_member's_sign": {"agree": 2, "disagree": 0}, "on_each_pair's_order": {"agree": 1, "disagree": 0}, "mean_difference": 0.18, "mean_absolute_difference_as_percent_of_the_mean_size": 6.3, "mean_absolute_difference_in_changes_between_members_as_percent_of_their_mean_size": 6.0}, "RPBE against r²SCAN": {"on_each_member's_sign": {"agree": 2, "disagree": 0}, "on_each_pair's_order": {"agree": 1, "disagree": 0}, "mean_difference": -0.445, "mean_absolute_difference_as_percent_of_the_mean_size": 15.6, "mean_absolute_difference_in_changes_between_members_as_percent_of_their_mean_size": 7.7}, "HSE06 against r²SCAN": {"on_each_member's_sign": {"agree": 2, "disagree": 0}, "on_each_pair's_order": {"agree": 1, "disagree": 0}, "mean_difference": -0.055, "mean_absolute_difference_as_percent_of_the_mean_size": 1.9, "mean_absolute_difference_in_changes_between_members_as_percent_of_their_mean_size": 0.7}}}]}